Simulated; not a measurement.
{"defect": "interstitial Li", "place": "0.7 Å into the amorphous SiO₂ from interface 2, amorphous InGaZnO₄ over amorphous SiO₂", "stack": "amorphous SiO₂ on amorphous InGaZnO₄", "series": ["an interstitial at one place by the interface (at atom O222) in a stack of amorphous SiO₂ on amorphous InGaZnO₄, by its element"], "model": "The clean cell has 245 atoms and is 11.0 × 11.0 Å in the plane. It repeats 14 Å of amorphous InGaZnO₄ and 12 Å of amorphous SiO₂, with no vacuum. The periodic stack has 14 Å of amorphous InGaZnO₄ and 12 Å of amorphous SiO₂, with two abrupt interfaces and no hydrogen. Both glasses were melted and quenched together, with walls to keep their cations from mixing, on the learned potential NEP89, and then annealed on the learned potential PET-MAD, while a restraint kept the layers from polarising along the normal. This one was chosen from 8 that r²SCAN relaxed, by their energies, gaps, built-in fields and odd coordinations. r²SCAN aged it by keeping whichever of 644 local disturbances lowered it, and relaxed its atoms and its period at a fixed area. The disorder of so small a cell leaves a built-in field of about 0.6 V/nm in the amorphous SiO₂, in r²SCAN. It is one model of many possible local structures.", "method": "Plane-wave PAW DFT in our DFT code, with waves that fade out about a cutoff of 510 eV and end at 561, the one k-point (¼, ¼, ¼) and 0.01 eV of Gaussian smearing. The meta-GGA r²SCAN and the screened hybrid HSE06 each relaxed all the atoms, at a fixed lattice. The learned potential PET-MAD, which knows no charge, relaxed 76 starts near this site and proposed 18 forms. Rough neutral single points, and then the relaxed states' orbitals, suggested which charges could be stable with the Fermi level between about -1.1 and 4.2 eV on HSE06's scale below. No charge past ±4 was tried, nor past ±2 in a cell that differs from the clean one only by an O atom or an added H. r²SCAN relaxed the likeliest forms, and some that were built by rule, with the charge +1 or 0. In each charge that it held, it also relaxed any new form among the lowest two that another learned potential found from those forms and 32 or more distortions. That search had two rounds, whose starts and forms are counted together, repeats included. The second had more and other distortions, and handed up to twice as many forms to r²SCAN. HSE06 relaxed the lowest of them and further starts, with the charge +1. Each charge's lowest state was then solved again, in every functional, with a free spin and a search for lower electronic states. A charge counts only if it stays at the defect. Its periodic images are removed by this study's own solution of Komsa and Pasquarello's model, with a Gaussian charge and a fitted dipole between layers of calculated permittivity, lined up at the far atoms. As a check, HSE06 relaxed each state again in a cell of twice the area, without that search. A layer's band edges are calculated apart, in the same functional on a k-mesh, and lined up by the potential at its inner atoms. They are the bulk material's, and lack a thin layer's confinement, though a monolayer's are those of the lone sheet. A crystal's have r²SCAN's shift from spin–orbit coupling, which nothing else has, and a glass's lie in the tails of its bands. No energy has vibrations or temperature.", "known_errors": "Against 10 measured levels of dangling bonds at Si and SiC under SiO₂, HSE06 was 0.58 eV off on average (28% of the gap). That failed our check, as it did no better between like cases than predicting no change. On Si its +1/0 levels were on average 0.31 eV too low (28%), and its 0/−1 levels 0.13 eV too high (12%). On SiC those of a C adatom over a second-layer C, which may not be the measured centre, were 2.01 eV too high (62%). Against 46 measured levels of main-group defects in bulk crystals, placed in the middle of such stacks' channels, HSE06 gave a value for 43, and was 0.13 eV off on average (7% of the gap). That missed our marks, but beat predicting no change between like cases. Against 24 measured levels of transition metals placed likewise, HSE06 was 0.18 eV off on average (13% of the gap). That passed our check. Against 9 measured levels in insulators, which are less surely assigned, HSE06 gave a value for 7, and was 0.54 eV off on average (8% of the insulator's calculated gap), mostly too low. That missed our marks, but beat predicting no change between like cases. Against 36 measured valence offsets at insulators, HSE06 was 0.73 eV off on average (36% of their size), mostly too low. That missed our marks, but beat predicting no change between like cases. HSE06's isotropic hyperfine couplings were a median of 22% from 9 measured ones. That missed our marks, but beat predicting no change between like cases. This stack's HSE06 barrier for holes from amorphous InGaZnO₄ into amorphous SiO₂, as a mean over its interfaces, is 0.81 eV (51%) under one laboratory's measurement. A 4×4 k-mesh moved r²SCAN's formation energies of seven defects by up to 0.03 eV (about 1%) in a stack on Si that is 12 Å wide, and a Si vacancy's by 0.18 eV (about 5%) in one of 11 Å. The search for forms had one round unless the method says two, and it can miss a lower one, above all in a glass. After one round, a harder search put some charge over 0.1 eV lower in r²SCAN in 18 of 70 random defects, by 0.55 eV on average (19% of those formation energies) and up to 1.3. After two, a third round did so in 8 of 50 others, by 0.47 eV on average (23% of those formation energies) and up to 1.0. A state with fewer than two unpaired electrons had our DFT code's light search for lower electronic states, and its standard one lowered none of 180 such states. In 139 defects, VASP's r²SCAN levels on the same structures differed by 0.02 eV on average (0.8% of the first layer's HSE06 gap).", "notes": ["Other charges were tried only in r²SCAN, which gave none that HSE06 took up. This cell can't show a shallow level.", "The defect may have further levels in its own layer's wider gap, since a charge whose orbital lies in the bands of amorphous InGaZnO₄ can't be kept on it here."], "conventions": "Edges, levels and orbitals count from each functional's own valence edge of amorphous InGaZnO₄, where that layer comes nearest to the defect. A formation energy has the Fermi level there, and exchanges atoms with bcc Li. A solid element has its r²SCAN structure, a dense k-mesh, and no spin unless it's Cr, Mn, Fe, Co or Ni. A hybrid's energy for a metal is a doubtful zero, as the program often warned there of an unstable state, and its search lowered Co and Ni by 0.1 to 0.3 eV an atom. Atoms keep their numbers in the clean stack. The near atoms' places count from the defect's centre, with z across the layers. Each is at its periodic image nearest that, so a bond may cross the cell's edge. An IAO charge is an atom's charge in our DFT code's intrinsic atomic orbitals.", "band_edges_eV": {"HSE06": {"amorphous InGaZnO₄": {"valence": 0.0, "conduction": 2.62}, "amorphous SiO₂": {"valence": -1.11, "conduction": 6.36}}, "HISS": {"amorphous InGaZnO₄": {"valence": 0.0, "conduction": 3.55}, "amorphous SiO₂": {"valence": -1.27, "conduction": 7.27}}, "TASK": {"amorphous InGaZnO₄": {"valence": 0.0, "conduction": 2.47}, "amorphous SiO₂": {"valence": -1.33, "conduction": 7.17}}, "r²SCAN": {"amorphous InGaZnO₄": {"valence": 0.0, "conduction": 1.51}, "amorphous SiO₂": {"valence": -1.12, "conduction": 5.24}}}, "lowest held charges as the Fermi level rises through the gap of amorphous InGaZnO₄": {"HSE06": ["+1"], "HISS": ["+1"], "TASK": ["+1"], "r²SCAN": ["+1"]}, "charge_states": [{"charge": "+1", "formation_energy_eV": {"HSE06": -4.92, "HISS": -5.56, "r²SCAN": -4.15}, "in_HSE06": {"net_spin_moment_mu_B": 0, "atoms": [{"atom": "Li246", "bonds_angstrom": {"O211": 1.851, "O99": 2.007, "O213": 2.106}, "bond_angles_degrees": [109.8, 111.6, 114.7], "iao_charge": 0.83}], "new_bonds_angstrom": {"O99–Li246": 2.01, "O211–Li246": 1.85, "O213–Li246": 2.11}, "largest_move_of_a_host_atom_angstrom": {"within 5 Å": 0.42, "beyond": 0.14}, "included_correction_for_periodic_images_eV": 0.09, "near_atoms_angstrom": {"Li246": [0.0, 0.0, 0.0], "O211": [-1.64, -0.01, 0.86], "O99": [0.37, 1.83, -0.75], "O213": [1.53, -0.77, 1.23], "Si156": [-2.18, -1.51, 0.72], "O118": [2.65, 0.56, -0.64], "Si152": [1.94, 1.99, -0.22], "O195": [-1.7, -2.17, -0.68], "Si153": [2.75, -0.89, 0.17], "O222": [1.83, 2.07, 1.39], "Si154": [-0.8, 2.95, -1.05], "Zn43": [-2.58, 1.6, 1.26], "In29": [1.53, 0.54, 2.88], "O94": [2.4, -2.32, -0.58], "O129": [-0.58, -1.69, -2.93], "O81": [-1.54, -2.46, 1.87], "O138": [-2.21, 2.66, -0.29]}}, "change of HSE06's formation energy in a cell of twice the area, eV": 0.03, "higher_forms_without_the_electronic_search": {"r²SCAN": [{"eV_higher": 0.71, "net_spin_moment_mu_B": 0, "new_bonds_angstrom": {"Zn55–O189": 2.18, "Zn59–O181": 2.05, "Zn59–Li246": 2.79, "O90–Li246": 1.77, "O217–Li246": 2.0, "O222–Li246": 1.84}, "broken_bonds_angstrom": {"Ga17–O181": 2.9, "Zn59–O90": 3.36, "Zn59–O222": 3.32}}, {"eV_higher": 0.99, "net_spin_moment_mu_B": 0, "new_bonds_angstrom": {"Zn42–O204": 2.02, "Zn55–O189": 2.16, "O71–Li246": 1.87, "O95–Li246": 1.95, "O222–Li246": 2.04}, "broken_bonds_angstrom": {"Zn42–O71": 3.04, "Zn55–O95": 2.52}}]}}], "charges_tried_and_not_held": {"r²SCAN": {"0": "an electron lay in the stack's own empty states, wholly or in part"}}, "agreement_of_the_functionals": {"formation_energies_of_one_sign": "1 of 1"}, "run_times": ["r²SCAN relaxation in our DFT code (245 atoms): 102 s on 16 vCPUs (AMD EPYC).", "search of the defect's forms with the learned potential PET-MAD, 2 runs (246 atoms): 369 to 684 s each on 16 vCPUs (AMD EPYC).", "r²SCAN single point with a search for lower states in our DFT code (245 atoms): 126 s on 16 vCPUs (AMD EPYC).", "r²SCAN rough single points on the proposed forms in our DFT code, 3 runs (246 atoms): 40 to 153 s each on 16 vCPUs (AMD EPYC 9755).", "r²SCAN relaxation in our DFT code, 8 runs (246 atoms): 12 to 18 s each on one H100.", "relaxations with a learned potential, and not DFT, 2 runs (246 atoms): 9 to 16 s each on one shared H100.", "r²SCAN single point with a search for lower states in our DFT code (246 atoms): 13 s on one H100.", "HSE06 relaxation in our DFT code (245 atoms): 22 s on one H200.", "HSE06 single point with a search for lower states in our DFT code (245 atoms): 39 s on one H200.", "HSE06 relaxation in our DFT code, 3 runs (246 to 491 atoms): 21 to 40 s each on one H100.", "HSE06 single point with a search for lower states in our DFT code (246 atoms): 38 s on one H100.", "HISS single point with a search for lower states in our DFT code (246 atoms): 56 s on one H100.", "HISS single point with a search for lower states in our DFT code (245 atoms): 61 s on one H200.", "TASK single point with a search for lower states in our DFT code (246 atoms): 15 s on one H100.", "TASK single point with a search for lower states in our DFT code (245 atoms): 119 s on 16 vCPUs (AMD EPYC)."]}